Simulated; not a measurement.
{"series": "Core levels after a step on hydroxylated monoclinic ZrO₂(-111), with 4.5 bridging OH per nm²: first ZrL₄ binds at O–H and loses L as HL; and in this step H₂O replaces the grafted group's L with OH, releasing HL", "what_changes": "the ligand L", "about": "These values are gathered from the members' own records, and the series may have further members that aren't given here. A pair of members is compared in the methods that have both. The methods disagree on it if two put it in opposite orders, each by more than any stated margin, and it's otherwise too close to tell if one is within that margin. Signs are counted likewise. A percentage is null where the mean size is within the margin. Agreement between methods doesn't show that they're right.", "quantities": [{"quantity": "Zr 3d5/2 binding energy from the clean face's vacuum level, in eV", "methods_and_checks": ["Plane-wave PAW DFT in VASP 6.6.1, as the difference of total energies with and without a core hole, corrected on a surface for the hole's periodic images. Each functional takes the same structure, which r²SCAN+rVV10 in our DFT code relaxed, mostly from a learned potential's proposal. Each element's binding energies are tied to one measured line, so the functionals' agreement on their size shows little, and it's their changes between members that test them. The runs have a frozen core, and on our test molecules r²SCAN's 2p shifts of Al, Si, P and S were on average 6 to 7% larger than all-electron PySCF's, by up to 0.6 eV, and some metals' were off by as large a share or more. A small shift whose initial- and final-state parts nearly cancel can be off by a larger one. A member with unlike atoms of an element gives the sort that its note names. Unless the quantity names an element, that atom can be of another element from one member to the next, as the one that binds comes first. Outside metals each face has its own zero, its vacuum level, so a change of binding energy between faces includes that of their potentials, and spectra wouldn't show it as it stands. Members can differ in their site and coverage, and their own records have the known errors."], "members": [{"member": "NEtMe", "note": "3d5/2 of Zr in C6H17N2OZr, bonded to 2 N and O, and to 2 O of the surface; its sort is unchecked against measurements", "r²SCAN": 185.59, "HSE06": 185.6, "PBEsol": 185.31}, {"member": "NMe₂", "note": "3d5/2 of Zr in C4H13N2OZr, bonded to 2 N and O, and to 2 O of the surface; its sort is unchecked against measurements", "r²SCAN": 185.57, "HSE06": 185.57, "PBEsol": 185.29}], "agreement": {"margin": 0.1, "all methods": {"on_each_member's_sign": {"agree": 2, "disagree": 0}, "on_each_pair's_order": {"agree": 0, "disagree": 0, "too_close_to_tell": 1}}, "HSE06 against r²SCAN": {"on_each_member's_sign": {"agree": 2, "disagree": 0}, "on_each_pair's_order": {"agree": 0, "disagree": 0, "too_close_to_tell": 1}, "mean_difference": 0.005, "mean_absolute_difference_as_percent_of_the_mean_size": 0.0, "mean_absolute_difference_in_changes_between_members_as_percent_of_their_mean_size": null}, "PBEsol against r²SCAN": {"on_each_member's_sign": {"agree": 2, "disagree": 0}, "on_each_pair's_order": {"agree": 0, "disagree": 0, "too_close_to_tell": 1}, "mean_difference": -0.28, "mean_absolute_difference_as_percent_of_the_mean_size": 0.2, "mean_absolute_difference_in_changes_between_members_as_percent_of_their_mean_size": null}}}, {"quantity": "O 1s binding energy from the clean face's vacuum level, in eV", "methods_and_checks": ["Plane-wave PAW DFT in VASP 6.6.1, as the difference of total energies with and without a core hole, corrected on a surface for the hole's periodic images. Each functional takes the same structure, which r²SCAN+rVV10 in our DFT code relaxed, mostly from a learned potential's proposal. Each element's binding energies are tied to one measured line, so the functionals' agreement on their size shows little, and it's their changes between members that test them. The runs have a frozen core, and on our test molecules r²SCAN's 2p shifts of Al, Si, P and S were on average 6 to 7% larger than all-electron PySCF's, by up to 0.6 eV, and some metals' were off by as large a share or more. A small shift whose initial- and final-state parts nearly cancel can be off by a larger one. A member with unlike atoms of an element gives the sort that its note names. Unless the quantity names an element, that atom can be of another element from one member to the next, as the one that binds comes first. Outside metals each face has its own zero, its vacuum level, so a change of binding energy between faces includes that of their potentials, and spectra wouldn't show it as it stands. Members can differ in their site and coverage, and their own records have the known errors."], "members": [{"member": "NEtMe", "note": "1s of O in C6H17N2OZr, bonded to H and Zr, and to Zr of the surface; its sort is unchecked against measurements", "r²SCAN": 536.53, "HSE06": 536.54, "PBEsol": 536.54}, {"member": "NMe₂", "note": "1s of O in C4H13N2OZr, bonded to H and Zr, and to Zr of the surface; its sort is unchecked against measurements", "r²SCAN": 536.7, "HSE06": 536.72, "PBEsol": 536.7}], "agreement": {"margin": 0.1, "all methods": {"on_each_member's_sign": {"agree": 2, "disagree": 0}, "on_each_pair's_order": {"agree": 1, "disagree": 0}}, "HSE06 against r²SCAN": {"on_each_member's_sign": {"agree": 2, "disagree": 0}, "on_each_pair's_order": {"agree": 1, "disagree": 0}, "mean_difference": 0.015, "mean_absolute_difference_as_percent_of_the_mean_size": 0.0, "mean_absolute_difference_in_changes_between_members_as_percent_of_their_mean_size": 5.9}, "PBEsol against r²SCAN": {"on_each_member's_sign": {"agree": 2, "disagree": 0}, "on_each_pair's_order": {"agree": 1, "disagree": 0}, "mean_difference": 0.005, "mean_absolute_difference_as_percent_of_the_mean_size": 0.0, "mean_absolute_difference_in_changes_between_members_as_percent_of_their_mean_size": 5.9}}}, {"quantity": "N 1s binding energy from the clean face's vacuum level, in eV", "methods_and_checks": ["Plane-wave PAW DFT in VASP 6.6.1, as the difference of total energies with and without a core hole, corrected on a surface for the hole's periodic images. Each functional takes the same structure, which r²SCAN+rVV10 in our DFT code relaxed, mostly from a learned potential's proposal. Each element's binding energies are tied to one measured line, so the functionals' agreement on their size shows little, and it's their changes between members that test them. The runs have a frozen core, and on our test molecules r²SCAN's 2p shifts of Al, Si, P and S were on average 6 to 7% larger than all-electron PySCF's, by up to 0.6 eV, and some metals' were off by as large a share or more. A small shift whose initial- and final-state parts nearly cancel can be off by a larger one. A member with unlike atoms of an element gives the sort that its note names. Unless the quantity names an element, that atom can be of another element from one member to the next, as the one that binds comes first. Outside metals each face has its own zero, its vacuum level, so a change of binding energy between faces includes that of their potentials, and spectra wouldn't show it as it stands. Members can differ in their site and coverage, and their own records have the known errors."], "members": [{"member": "NEtMe", "note": "1s of N in C6H17N2OZr, bonded to 2 C and Zr, and to Zr of the surface; its sort is unchecked against measurements", "r²SCAN": 402.71, "HSE06": 402.82, "PBEsol": 402.88}, {"member": "NMe₂", "note": "1s of N in C4H13N2OZr, bonded to 2 C and Zr, and to Zr of the surface; its sort is unchecked against measurements", "r²SCAN": 402.6, "HSE06": 402.69, "PBEsol": 402.77}], "agreement": {"margin": 0.1, "all methods": {"on_each_member's_sign": {"agree": 2, "disagree": 0}, "on_each_pair's_order": {"agree": 1, "disagree": 0}}, "HSE06 against r²SCAN": {"on_each_member's_sign": {"agree": 2, "disagree": 0}, "on_each_pair's_order": {"agree": 1, "disagree": 0}, "mean_difference": 0.1, "mean_absolute_difference_as_percent_of_the_mean_size": 0.0, "mean_absolute_difference_in_changes_between_members_as_percent_of_their_mean_size": 18.2}, "PBEsol against r²SCAN": {"on_each_member's_sign": {"agree": 2, "disagree": 0}, "on_each_pair's_order": {"agree": 1, "disagree": 0}, "mean_difference": 0.17, "mean_absolute_difference_as_percent_of_the_mean_size": 0.0, "mean_absolute_difference_in_changes_between_members_as_percent_of_their_mean_size": 0.0}}}, {"quantity": "C 1s binding energy from the clean face's vacuum level, in eV", "methods_and_checks": ["Plane-wave PAW DFT in VASP 6.6.1, as the difference of total energies with and without a core hole, corrected on a surface for the hole's periodic images. Each functional takes the same structure, which r²SCAN+rVV10 in our DFT code relaxed, mostly from a learned potential's proposal. Each element's binding energies are tied to one measured line, so the functionals' agreement on their size shows little, and it's their changes between members that test them. The runs have a frozen core, and on our test molecules r²SCAN's 2p shifts of Al, Si, P and S were on average 6 to 7% larger than all-electron PySCF's, by up to 0.6 eV, and some metals' were off by as large a share or more. A small shift whose initial- and final-state parts nearly cancel can be off by a larger one. A member with unlike atoms of an element gives the sort that its note names. Unless the quantity names an element, that atom can be of another element from one member to the next, as the one that binds comes first. Outside metals each face has its own zero, its vacuum level, so a change of binding energy between faces includes that of their potentials, and spectra wouldn't show it as it stands. Members can differ in their site and coverage, and their own records have the known errors."], "members": [{"member": "NEtMe", "note": "1s of C in C6H17N2OZr, bonded to 3 H and N; its sort is unchecked against measurements", "r²SCAN": 290.16, "HSE06": 290.2, "PBEsol": 290.11}, {"member": "NMe₂", "note": "1s of C in C4H13N2OZr, bonded to 3 H and N; its sort is unchecked against measurements", "r²SCAN": 290.08, "HSE06": 290.11, "PBEsol": 290.03}], "agreement": {"margin": 0.1, "all methods": {"on_each_member's_sign": {"agree": 2, "disagree": 0}, "on_each_pair's_order": {"agree": 0, "disagree": 0, "too_close_to_tell": 1}}, "HSE06 against r²SCAN": {"on_each_member's_sign": {"agree": 2, "disagree": 0}, "on_each_pair's_order": {"agree": 0, "disagree": 0, "too_close_to_tell": 1}, "mean_difference": 0.035, "mean_absolute_difference_as_percent_of_the_mean_size": 0.0, "mean_absolute_difference_in_changes_between_members_as_percent_of_their_mean_size": null}, "PBEsol against r²SCAN": {"on_each_member's_sign": {"agree": 2, "disagree": 0}, "on_each_pair's_order": {"agree": 0, "disagree": 0, "too_close_to_tell": 1}, "mean_difference": -0.05, "mean_absolute_difference_as_percent_of_the_mean_size": 0.0, "mean_absolute_difference_in_changes_between_members_as_percent_of_their_mean_size": null}}}, {"quantity": "shift from the substrate's own line, of a surface atom that the species has changed, in eV", "methods_and_checks": ["Plane-wave PAW DFT in VASP 6.6.1, as the difference of total energies with and without a core hole, corrected on a surface for the hole's periodic images. Each functional takes the same structure, which r²SCAN+rVV10 in our DFT code relaxed, mostly from a learned potential's proposal. Each element's binding energies are tied to one measured line, so the functionals' agreement on their size shows little, and it's their changes between members that test them. The runs have a frozen core, and on our test molecules r²SCAN's 2p shifts of Al, Si, P and S were on average 6 to 7% larger than all-electron PySCF's, by up to 0.6 eV, and some metals' were off by as large a share or more. A small shift whose initial- and final-state parts nearly cancel can be off by a larger one. A member with unlike atoms of an element gives the sort that its note names. Unless the quantity names an element, that atom can be of another element from one member to the next, as the one that binds comes first. Outside metals each face has its own zero, its vacuum level, so a change of binding energy between faces includes that of their potentials, and spectra wouldn't show it as it stands. Members can differ in their site and coverage, and their own records have the known errors."], "members": [{"member": "NEtMe", "note": "3d5/2 of surface Zr bonded to 6 O, and to O of the species; its sort is unchecked against measurements", "r²SCAN": 0.0, "HSE06": 0.01, "PBEsol": 0.0}, {"member": "NMe₂", "note": "3d5/2 of surface Zr bonded to 6 O, and to O of the species; its sort is unchecked against measurements", "r²SCAN": 0.28, "HSE06": 0.32, "PBEsol": 0.26}], "agreement": {"margin": 0.1, "all methods": {"on_each_member's_sign": {"agree": 1, "disagree": 0, "too_close_to_tell": 1}, "on_each_pair's_order": {"agree": 1, "disagree": 0}}, "HSE06 against r²SCAN": {"on_each_member's_sign": {"agree": 1, "disagree": 0, "too_close_to_tell": 1}, "on_each_pair's_order": {"agree": 1, "disagree": 0}, "mean_difference": 0.025, "mean_absolute_difference_as_percent_of_the_mean_size": 17.9, "mean_absolute_difference_in_changes_between_members_as_percent_of_their_mean_size": 10.7}, "PBEsol against r²SCAN": {"on_each_member's_sign": {"agree": 1, "disagree": 0, "too_close_to_tell": 1}, "on_each_pair's_order": {"agree": 1, "disagree": 0}, "mean_difference": -0.01, "mean_absolute_difference_as_percent_of_the_mean_size": 7.1, "mean_absolute_difference_in_changes_between_members_as_percent_of_their_mean_size": 7.1}}}]}